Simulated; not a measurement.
{"formula": "LaTe3", "space_group": "Cmcm", "property": "sound speeds, the Debye temperature, and rough estimates of the thermal conductivity", "method": {"name": "Christoffel's equation for sound, starting from the crystal as relaxed in r²SCAN+D3", "program": "dft", "run_in": "r²SCAN+D3", "by_quantity": ["Debye temperature, longitudinal speed of sound, transverse speed of sound: r²SCAN+D3, from the elastic constants"], "in_general": "The elastic constants, from strained cells in the ground state's own method, give the speeds and the Debye temperature. Cahill's model gives the conductivity of a glass, and Slack's formula a rough one for the crystal, with no scattering calculated and the anharmonicity guessed from Poisson's ratio. In our test on 51 measured crystals, with r²SCAN's elastic constants, Slack's was typically off by a factor of 2.6, either way. The ground state's own program gives the stresses. Our own scripts fit the elastic constants to them, and apply the published formulas."}, "caution": "Some of these results are doubtful; see the notes after them.", "structure": {"cell": {"a": 4.426, "b": 26.62, "c": 4.38}, "sites": [["La", "4c", 0, 0.1693, 0.25], ["Te", "4c", 0, 0.2956, 0.25], ["Te", "4c", 0, 0.5709, 0.25], ["Te", "4c", 0, 0.9295, 0.25]], "relaxed_in": "r²SCAN+D3", "starting_structure": "a calculated one from the Materials Project"}, "values": {"longitudinal_sound_speed_of_a_polycrystal_in_km/s": 3.3, "shear_sound_speed_of_a_polycrystal_in_km/s": 1.88, "Debye_mean_of_the_sound_speeds_in_km/s": 1.99, "highest_sound_speed_in_any_direction_in_km/s": 4.4, "lowest_sound_speed_in_any_direction_in_km/s": 1.43, "acoustic_impedance_of_a_polycrystal_in_MRayl": 22.2, "Debye_temperature_from_the_elastic_constants_in_K": 186, "least_lattice_thermal_conductivity_at_300_K_by_Cahill's_model_in_W/(m_K)": 0.38, "lattice_thermal_conductivity_at_300_K_by_Slack's_formula_in_W/(m_K)": null}, "notes_on_the_results": {"notes": ["Sound, from the elastic constants by the DFT code's r²SCAN+D3: in a polycrystal 3.30 km/s lengthwise and 1.88 in shear, from a bulk modulus of 41.8 GPa, a shear modulus of 23.6 GPa and a density of 6.71 g/cm³. Its acoustic impedance is 22.2 MRayl.", "The three waves' speeds in km/s are 3.85, 2.78 and 1.43 along a; 2.77, 1.45 and 1.43 along b; 3.83, 2.78 and 1.45 along c. Over all directions they range from 1.43 to 4.40.", "Debye temperature: 186 K, from a mean speed of 1.99 km/s, which is over the single crystal's directions and weights the slowest waves most.", "Cahill's model gives 0.38 W/(m K) at 300 K for the conductivity that its lattice would have as a glass, which is roughly the least that it could have.", "In r²SCAN+D3 it is a metal, whose electrons carry and scatter heat, so Slack's estimate is left out.", "A strain moves atoms by up to 0.09 Å, so a constant may depend on the strain's size."]}, "run_times": {"this_calculation": ["r²SCAN+D3 relaxation in a fixed cell for the elastic constants, 7 runs (8 atoms, 3,600 k-points): from 2.1 min (3 steps) to 11 min (5 steps) on 16 vCPUs, summing to 53 min.", "r²SCAN+D3 single point for the elastic constants (8 atoms, 3,600 k-points): 39 s on 16 vCPUs (AMD EPYC).", "Together these used 14 vCPU-hours."]}}